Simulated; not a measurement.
{"formula": "Mg3PdZn2", "space_group": "P4/mmm", "property": "optical response and colour of a metal", "method": {"name": "r²SCAN", "program": "dft", "known_error": "In our tests on 21 metals, its reflectance near 633 nm missed the measured one by 4 percentage points in the median, but by 19 to 28 in copper, TiN and AuAl₂, and in an earlier test by 38 in VN."}, "notes": ["The spectrum is that of independent particles, without local fields or spin–orbit coupling. The free electrons' damping isn't calculated, but taken as 0.1 eV. The transitions between bands are smeared by 0.1 eV, and their lifetimes, which would smooth peaks and dips, are left out.", "A reflectance is a flat surface's at normal incidence, and the colour is that of its mirror reflection in daylight. They and ε are means over polarisations. The film is free-standing and has that mean ε, and the sunlight is AM1.5G. The sphere is far smaller than the wavelength, and a value for a range is a mean over photon energy.", "The lowest plasmon is taken as the first energy at which ε₁ rises through zero with an ε₂ under 2, or under 5 if that zero is sharp. The strongest peak of energy loss can lie far higher. Over 8 eV ε₁ often grazes zero, so the plasmon can be many eV wide, and another zero could have counted. Its energy hasn't been tested against measurement."], "structure": {"cell": {"a": 3.238, "c": 9.571}, "sites": [["Mg", "1a", 0, 0, 0], ["Mg", "2g", 0, 0, 0.3442], ["Pd", "1d", 0.5, 0.5, 0.5], ["Zn", "2h", 0.5, 0.5, 0.1757]], "relaxed_in": "r²SCAN", "starting_structure": "a calculated one from the Alexandria database"}, "values": {"unscreened_plasma_energy_of_free_electrons_eV": 7.19, "least_unscreened_plasma_energy_over_polarisations_eV": 6.45, "polarisation_of_plasmon_and_onset": "across c", "lowest_plasmon_eV": 12.63, "interband_onset_eV": null, "reflectance_percent": {"450 nm": 80, "550 nm": 81, "633 nm": 86, "650 nm": 86}, "permittivity_at_633_nm": {"ε1": -28, "ε2": 13}, "interband_ε2": {"0.5 eV": 60, "0.75 eV": 67, "1 eV": 63, "1.25 eV": 44, "1.5 eV": 39, "2 eV": 11, "3 eV": 5.5, "5 eV": 2.2}, "plasmonic_quality_−ε1/ε2_at_633_nm": 2.2, "colour_CIELAB": {"L*": 92, "a*": 4, "b*": 2, "C*": 4}, "sunlight_absorbed_by_an_opaque_piece_percent": 18, "daylight_through_a_10_nm_film_percent": 25, "width_of_hyperbolic_range_eV": 0.0, "absorption_of_a_small_sphere_in_water_um2_per_um3": {"400 to 700 nm": 11, "700 to 1350 nm": 1.7}, "mean_interband_ε2_from_800_to_2500_nm": 56}, "ground_state": {"method": "r²SCAN", "program": "dft", "energy_above_hull_meV_per_atom": 54, "magnetic_order": "none"}, "notes_on_the_results": {"notes": ["The free electrons' plasma energy is 7.19 eV (7.5 across c and 6.4 along c). The plasmon is given for light polarised across c, where the crystal conducts best. With the transitions between bands, the lowest plasmon lies at 12.63 eV, where that polarisation's ε₁ rises through zero and ε₂, with the free electrons' part, is 0.74.", "For light polarised across c, the ε₂ of the transitions between bands is already over 1 at 0.3 eV, the lowest energy that is looked at, so no onset is given. A clear window, in which it stays under 1 just above the plasmon, is looked for only where the plasmon lies under 5 eV.", "The absorption of a small sphere of it in water has no strong, clear peak between 0.5 and 5 eV, but rises to 207 μm² per μm³ by 5 eV. The sphere's plasmon needs ε₁ near −3.5 and a small ε₂."]}, "run_times": {"this_property": ["r²SCAN single point with independent-particle optics (6 atoms, 588 k-points, 147-point k-mesh for the optics, 74 bands, k·p interpolation between the k-points): 40 s on 4 vCPUs (AMD EPYC)."]}}